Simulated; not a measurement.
{"material": "TiNi on β-Ga₂O₃(001)", "family": "contacts to zinc oxide and gallium oxide", "design": {"semiconductor": "beta-Ga2O3", "face": "(001)", "contact": "TiNi"}, "name": "TiNi on β-Ga₂O₃(001)", "semiconductor": "beta-Ga2O3", "semiconductor_face": "(001)", "contact": "TiNi", "contact_structure": "relaxed from COD 9010010", "contact_space_group": "P2_1/m", "spin": "none, so any magnetic order is left out", "terminating_element": null, "segregated_element": null, "method": "Periodic cells of alternating semiconductor and contact, each with two interfaces and its own orientation of the contact, which takes the strain. The learned potential PET-MAD chose each cell's endings and arrangement. The DFT code then relaxed all but the semiconductor's middle in r²SCAN (PAW, 480 eV). A barrier joins r²SCAN's Fermi level to the bulk's HSE06 band edges through the electrostatic potential in that middle. It and the interface energy are means of the cell's two interfaces. The interface energy is against the bulk semiconductor and the strained contact, whose strain energy is the learned potential's, at the chemical potentials given, which are in the middle of any range that is left free, and against the pure element for any added atoms. That with no reservoir has each cell at the potentials that favour it least, of those that the two crystals allow. A relaxation has settled once its forces are under 0.12 eV/Å and the next step promises under 0.03 eV, or once they are under 0.35 eV/Å and two steps have gained under 0.03 eV.", "check_against_measurements": {"summary": "This method failed its comparison with measurements on such contacts. Against published electron barriers of 28 contacts on ZnO and β-Ga₂O₃, it was 0.57 eV off (root mean square), and 0.28 eV too low on average. The difference between two contacts was 0.75 eV off, which is worse than the 0.25 eV of predicting none, as it makes barriers vary with the metal far more than measured ones do. Compounds and interface energies are unchecked. That comparison came before the search was made to favour stoichiometric faces, and a rerun of most of its cases was still worse than predicting none. The calculated gaps of ZnO and β-Ga₂O₃ are only 2.50 and 4.19 eV, against a measured 3.35 (as quoted in Allen's thesis, University of Canterbury, 2008) and 4.88 (as quoted by Mock et al., Physical Review B 96, 245205, 2017), so hole barriers are probably too low. So these values are this method's, and aren't known to be a real contact's.", "properties": {}}, "notes": ["every interface is clean and at 0 K; the search lets the outer 3 to 4 Å of each crystal mix, which for a reactive metal can take up most or all of the contact, as that may be only 11 Å thick", "the search is short and can miss the lowest arrangement, and the barriers have no image lowering or band bending", "the k-mesh is shifted to leave out the zone's centre, so states at a band's very edge aren't sampled; a negative barrier means that the Fermi level lies in the band, and its size is rough", "in choosing the cells, any more or less O than a stoichiometric face has was priced at whichever end of the semiconductor's range of chemical potentials favours it least"], "caution": "Some of these results are doubtful; see the notes after them.", "electron_barrier_eV": -0.01, "hole_barrier_eV": 4.2, "hse06_band_gap_eV": 4.19, "interface_energy_J_per_m2": -3.31, "interface_energy_with_no_reservoir_J_per_m2": -0.29, "values_are": "means over the cells", "cells_without_a_result": 0, "barrier_standard_error_eV": 0.14, "barrier_standard_error_is": "from the 0.27 eV by which such a contact's cells usually scatter", "chemical_potentials_against_the_elements_eV": {"Ga": -2.61, "O": -1.74, "Ti": -0.41, "Ni": -0.41}, "cells": [{"contact_face": "(100)", "contact_strains_percent": [0.3, -4.8], "area_angstrom2": 37.2, "formula": "Ga32Ni16O56Ti20", "electron_barrier_eV": -0.02, "hole_barrier_eV": 4.21, "interface_energy_J_per_m2": -3.74, "rough_electron_barriers_at_the_semiconductors_upper_and_lower_faces_from_the_field_in_its_middle_eV": [-0.08, 0.04], "k_mesh": [4, 4, 1], "largest_force_eV_per_angstrom": 0.105, "relaxation_settled": true, "thickest_mixed_layer_angstrom": 1.6, "contact_atoms": 36, "contact_atoms_over_3.6_angstrom_from_the_semiconductors": 14, "structure_from_the_learned_potential": {"lattice_angstrom": [[-6.077, 0.0, 0.0], [1.519, -6.128, 0.0], [-1.0, -3.177, 37.49]], "species": ["Ti", "Ti", "Ni", "Ni", "Ni", "Ni", "Ti", "Ti", "O", "O", "Ti", "Ti", "O", "O", "O", "O", "Ga", "O", "Ga", "O", "Ga", "Ga", "O", "O", "O", "O", "Ga", "Ga", "O", "O", "Ga", "Ga", "O", "O", "O", "O", "Ga", "Ga", "O", "O", "Ga", "Ga", "O", "O", "O", "O", "Ga", "Ga", "O", "O", "Ga", "Ga", "O", "O", "O", "O", "Ga", "Ga", "O", "O", "Ga", "Ga", "O", "O", "O", "O", "Ga", "Ga", "O", "O", "Ga", "Ga", "O", "O", "O", "O", "Ga", "Ga", "O", "O", "Ga", "Ga", "O", "O", "O", "O", "Ga", "Ga", "O", "Ga", "O", "Ga", "O", "O", "O", "O", "Ti", "Ti", "O", "Ti", "Ti", "O", "Ni", "Ni", "Ni", "Ni", "Ti", "Ti", "Ti", "Ti", "Ni", "Ni", "Ni", "Ni", "Ti", "Ti", "Ti", "Ti", "Ni", "Ni", "Ni", "Ni", "Ti", "Ti"], "cartesian_positions_angstrom": [[-5.096, -0.39, -15.428], [-1.186, -3.356, -15.382], [-3.123, -1.83, -14.692], [0.724, -4.925, -14.63], [-1.599, -5.591, -14.229], [-5.424, -2.491, -14.106], [-3.356, -3.754, -13.243], [-1.339, -1.17, -12.932], [-4.593, -5.587, -12.867], [-2.014, -4.943, -12.457], [-4.492, -0.695, -12.445], [-0.174, -4.466, -12.29], [-2.97, -2.161, -11.947], [0.031, -2.338, -11.865], [-0.037, -5.984, -10.864], [-4.593, -0.208, -10.584], [-2.952, -2.773, -10.169], [-4.493, -3.827, -10.123], [0.082, -2.736, -10.02], [-1.434, -3.82, -10.031], [-4.586, -5.724, -9.562], [-1.519, -5.751, -9.55], [-2.98, -1.491, -8.844], [-0.035, -1.444, -8.774], [0.009, -5.503, -8.194], [-3.026, -5.513, -8.157], [-4.557, -1.261, -7.391], [-1.522, -1.294, -7.395], [-4.561, -3.202, -7.234], [-1.515, -3.216, -7.186], [0.005, -4.196, -6.818], [-3.041, -4.186, -6.817], [-0.003, -0.909, -6.27], [-3.036, -0.916, -6.28], [-3.043, -4.637, -5.059], [0.003, -4.645, -5.061], [0.0, -1.377, -4.484], [-3.038, -1.377, -4.484], [-4.557, -2.371, -4.196], [-1.519, -2.371, -4.196], [-4.557, -4.28, -3.866], [-1.519, -4.28, -3.866], [0.0, -0.043, -3.178], [-3.038, -0.043, -3.178], [-3.038, -4.115, -2.462], [0.0, -4.115, -2.462], [-3.038, -6.005, -1.775], [0.0, -6.005, -1.775], [-4.557, -1.787, -1.445], [-1.519, -1.787, -1.445], [-3.038, -2.78, -1.156], [0.0, -2.78, -1.156], [-4.557, -5.652, -0.616], [-1.519, -5.652, -0.616], [-3.038, -3.248, 0.616], [0.0, -3.248, 0.616], [-4.557, -6.119, 1.156], [-1.519, -6.119, 1.156], [-4.557, -0.985, 1.445], [-1.519, -0.985, 1.445], [-4.557, -2.894, 1.775], [-1.519, -2.894, 1.775], [-4.557, -4.785, 2.462], [-1.519, -4.785, 2.462], [-3.038, -2.729, 3.178], [0.0, -2.729, 3.178], [-3.038, -4.619, 3.866], [0.0, -4.619, 3.866], [-4.557, -0.401, 4.196], [-1.519, -0.401, 4.196], [-3.038, -1.394, 4.484], [0.0, -1.394, 4.484], [-4.56, -4.265, 5.069], [-1.518, -4.254, 5.062], [-3.032, -1.868, 6.27], [-0.003, -1.852, 6.283], [-1.521, -4.705, 6.814], [-4.559, -4.715, 6.828], [-3.035, -5.71, 7.186], [-0.009, -5.688, 7.236], [-4.556, -1.509, 7.383], [-1.516, -1.496, 7.392], [-4.572, -3.373, 8.166], [-1.507, -3.391, 8.182], [-3.007, -1.362, 8.789], [-0.056, -1.27, 8.871], [-0.009, -3.123, 9.54], [-3.024, -3.186, 9.585], [-3.031, -5.1, 9.908], [-1.502, -6.135, 9.959], [-0.005, -5.011, 10.134], [-6.082, 0.042, 10.173], [-4.562, -2.666, 10.68], [-1.502, -2.941, 10.86], [-2.962, -0.366, 11.779], [0.015, -0.574, 11.948], [-1.38, -4.496, 12.174], [-4.688, -2.021, 12.464], [-3.164, -4.111, 12.524], [-1.591, -1.459, 12.993], [-4.36, -5.216, 13.41], [-3.305, -1.96, 13.817], [-0.074, -3.349, 13.849], [-3.824, -0.285, 14.491], [-2.326, -4.009, 14.5], [-0.11, -1.016, 14.916], [-0.377, -5.358, 15.479], [-4.35, -2.628, 15.45], [-3.496, -5.342, 16.341], [-1.359, -2.594, 16.244], [0.682, -4.007, 17.29], [-3.197, -0.882, 16.989], [-1.653, -4.586, 17.774], [-5.538, -1.502, 17.448], [-3.517, -2.947, 18.416], [0.181, -6.226, 18.357], [-2.948, -6.144, 19.195], [-0.545, -2.892, 19.223], [-4.782, -4.514, 19.947], [-2.452, -1.47, 20.12], [-1.053, -5.116, 20.393], [-4.781, -2.068, 20.617], [-2.895, -3.622, 21.291], [-0.622, -0.476, 21.331]]}, "structure_relaxed_in_r2scan": {"lattice_angstrom": [[-6.077, 0.0, 0.0], [1.519, -6.128, 0.0], [-0.93, -3.229, 37.519]], "species": ["Ti", "Ti", "Ni", "Ni", "Ni", "Ni", "Ti", "Ti", "O", "O", "Ti", "Ti", "O", "O", "O", "O", "Ga", "O", "Ga", "O", "Ga", "Ga", "O", "O", "O", "O", "Ga", "Ga", "O", "O", "Ga", "Ga", "O", "O", "O", "O", "Ga", "Ga", "O", "O", "Ga", "Ga", "O", "O", "O", "O", "Ga", "Ga", "O", "O", "Ga", "Ga", "O", "O", "O", "O", "Ga", "Ga", "O", "O", "Ga", "Ga", "O", "O", "O", "O", "Ga", "Ga", "O", "O", "Ga", "Ga", "O", "O", "O", "O", "Ga", "Ga", "O", "O", "Ga", "Ga", "O", "O", "O", "O", "Ga", "Ga", "O", "Ga", "O", "Ga", "O", "O", "O", "O", "Ti", "Ti", "O", "Ti", "Ti", "O", "Ni", "Ni", "Ni", "Ni", "Ti", "Ti", "Ti", "Ti", "Ni", "Ni", "Ni", "Ni", "Ti", "Ti", "Ti", "Ti", "Ni", "Ni", "Ni", "Ni", "Ti", "Ti"], "cartesian_positions_angstrom": [[-5.174, -0.405, -15.429], [-1.171, -3.187, -15.437], [-3.151, -1.775, -14.736], [0.706, -4.859, -14.634], [-1.586, -5.539, -14.219], [-5.445, -2.494, -13.929], [-3.304, -3.798, -13.435], [-1.309, -1.205, -13.005], [-4.616, -5.665, -12.853], [-2.05, -4.889, -12.419], [-4.389, -0.646, -12.474], [-0.167, -4.486, -12.364], [-2.956, -2.135, -11.959], [-0.041, -2.401, -11.843], [-0.037, -5.917, -10.781], [-4.583, -0.204, -10.558], [-2.973, -2.741, -10.193], [-4.49, -3.8, -10.026], [0.053, -2.765, -10.018], [-1.489, -3.793, -9.893], [-4.582, -5.716, -9.584], [-1.531, -5.724, -9.552], [-2.987, -1.478, -8.807], [-0.031, -1.454, -8.758], [0.015, -5.507, -8.135], [-3.031, -5.515, -8.113], [-4.553, -1.252, -7.409], [-1.52, -1.276, -7.406], [-4.559, -3.185, -7.139], [-1.513, -3.193, -7.08], [0.005, -4.192, -6.809], [-3.038, -4.18, -6.816], [0.002, -0.902, -6.247], [-3.036, -0.908, -6.254], [-3.041, -4.624, -5.028], [0.004, -4.633, -5.025], [0.0, -1.377, -4.484], [-3.038, -1.377, -4.484], [-4.557, -2.371, -4.196], [-1.519, -2.371, -4.196], [-4.557, -4.28, -3.866], [-1.519, -4.28, -3.866], [0.0, -0.043, -3.178], [-3.038, -0.043, -3.178], [-3.038, -4.115, -2.462], [0.0, -4.115, -2.462], [-3.038, -6.005, -1.775], [0.0, -6.005, -1.775], [-4.557, -1.787, -1.445], [-1.519, -1.787, -1.445], [-3.038, -2.78, -1.156], [0.0, -2.78, -1.156], [-4.557, -5.652, -0.616], [-1.519, -5.652, -0.616], [-3.038, -3.248, 0.616], [0.0, -3.248, 0.616], [-4.557, -6.119, 1.156], [-1.519, -6.119, 1.156], [-4.557, -0.985, 1.445], [-1.519, -0.985, 1.445], [-4.557, -2.894, 1.775], [-1.519, -2.894, 1.775], [-4.557, -4.785, 2.462], [-1.519, -4.785, 2.462], [-3.038, -2.729, 3.178], [0.0, -2.729, 3.178], [-3.038, -4.619, 3.866], [0.0, -4.619, 3.866], [-4.557, -0.401, 4.196], [-1.519, -0.401, 4.196], [-3.038, -1.394, 4.484], [0.0, -1.394, 4.484], [-4.557, -4.284, 5.034], [-1.519, -4.274, 5.026], [-3.032, -1.888, 6.242], [0.005, -1.88, 6.25], [-1.518, -4.734, 6.804], [-4.553, -4.744, 6.819], [-3.031, -5.748, 7.1], [-0.002, -5.735, 7.108], [-4.553, -1.545, 7.402], [-1.51, -1.537, 7.399], [-4.549, -3.402, 8.114], [-1.505, -3.417, 8.125], [-2.996, -1.375, 8.768], [-0.038, -1.321, 8.813], [-0.011, -3.186, 9.553], [-3.041, -3.228, 9.601], [-3.011, -5.158, 9.868], [-1.457, -6.155, 9.979], [0.065, -5.093, 9.934], [-6.042, -0.033, 10.168], [-4.581, -2.66, 10.615], [-1.512, -3.035, 10.79], [-2.871, -0.344, 11.788], [0.034, -0.607, 11.936], [-1.514, -4.502, 12.284], [-4.642, -2.153, 12.507], [-3.328, -3.978, 12.452], [-1.57, -1.428, 13.052], [-4.352, -5.219, 13.4], [-3.29, -1.921, 13.883], [-0.06, -3.38, 13.846], [-3.875, -0.206, 14.46], [-2.322, -3.918, 14.553], [-0.145, -0.986, 14.934], [-0.413, -5.316, 15.52], [-4.378, -2.561, 15.509], [-3.524, -5.296, 16.379], [-1.372, -2.496, 16.319], [0.649, -3.94, 17.326], [-3.234, -0.833, 17.033], [-1.691, -4.513, 17.786], [-5.58, -1.424, 17.454], [-3.558, -2.893, 18.433], [0.169, -6.136, 18.352], [-2.984, -6.077, 19.214], [-0.53, -2.801, 19.259], [-4.778, -4.466, 19.997], [-2.482, -1.391, 20.064], [-1.064, -5.033, 20.323], [-4.794, -2.017, 20.729], [-2.899, -3.535, 21.264], [-0.635, -0.457, 21.314]]}}, {"contact_face": "(011)", "contact_strains_percent": [4.6, -0.3], "area_angstrom2": 37.2, "formula": "Ga31Ni16O54Ti20", "electron_barrier_eV": 0.06, "hole_barrier_eV": 4.12, "interface_energy_J_per_m2": -3.52, "rough_electron_barriers_at_the_semiconductors_upper_and_lower_faces_from_the_field_in_its_middle_eV": [0.46, -0.33], "k_mesh": [4, 4, 1], "largest_force_eV_per_angstrom": 0.339, "relaxation_settled": true, "thickest_mixed_layer_angstrom": 0.0, "contact_atoms": 36, "contact_atoms_over_3.6_angstrom_from_the_semiconductors": 19, "structure_from_the_learned_potential": {"lattice_angstrom": [[-6.077, 0.0, 0.0], [1.519, -6.128, 0.0], [-1.559, -2.482, 37.198]], "species": ["Ti", "Ti", "Ti", "Ti", "Ni", "Ni", "Ni", "Ni", "Ti", "Ti", "O", "O", "Ti", "Ti", "O", "O", "O", "O", "O", "O", "Ga", "Ga", "Ga", "Ga", "O", "O", "O", "O", "Ga", "Ga", "O", "O", "Ga", "Ga", "O", "O", "O", "O", "Ga", "Ga", "O", "O", "Ga", "Ga", "O", "O", "O", "O", "Ga", "Ga", "O", "O", "Ga", "Ga", "O", "O", "O", "O", "Ga", "Ga", "O", "O", "Ga", "Ga", "O", "O", "O", "O", "Ga", "Ga", "O", "O", "Ga", "Ga", "O", "O", "O", "O", "Ga", "Ga", "O", "O", "Ga", "Ga", "O", "O", "O", "O", "Ga", "Ga", "Ga", "O", "O", "O", "O", "O", "O", "Ti", "Ti", "Ti", "Ti", "Ni", "Ni", "Ni", "Ni", "Ti", "Ti", "Ti", "Ti", "Ni", "Ni", "Ni", "Ni", "Ti", "Ti", "Ti", "Ti", "Ni", "Ni", "Ni", "Ni"], "cartesian_positions_angstrom": [[-1.494, -3.692, -16.153], [-4.537, -3.656, -16.18], [-1.482, -0.418, -15.976], [-4.528, -0.439, -15.997], [-2.99, -2.099, -14.8], [0.022, -2.096, -14.809], [0.036, -4.67, -14.529], [-3.043, -4.684, -14.536], [-4.551, -3.356, -12.853], [-1.516, -3.364, -12.86], [0.008, -4.649, -12.626], [-3.037, -4.65, -12.63], [-1.517, -0.457, -12.517], [-4.556, -0.458, -12.514], [-3.042, -2.102, -11.944], [-0.004, -2.101, -11.946], [-1.521, -0.143, -10.637], [-4.56, -0.141, -10.637], [-1.52, -3.805, -10.191], [-4.558, -3.804, -10.192], [-3.038, -2.727, -10.137], [-0.001, -2.727, -10.139], [-1.521, -5.726, -9.534], [-4.56, -5.726, -9.534], [-0.002, -1.492, -8.789], [-3.04, -1.492, -8.788], [-3.039, -5.496, -8.182], [-0.001, -5.496, -8.182], [-4.558, -1.297, -7.404], [-1.52, -1.297, -7.403], [-1.52, -3.225, -7.212], [-4.558, -3.225, -7.212], [-0.001, -4.195, -6.811], [-3.039, -4.195, -6.81], [0.0, -0.917, -6.278], [-3.038, -0.916, -6.278], [-3.039, -4.644, -5.055], [-0.001, -4.644, -5.055], [0.0, -1.377, -4.484], [-3.038, -1.377, -4.484], [-4.557, -2.371, -4.196], [-1.519, -2.371, -4.196], [-4.557, -4.28, -3.866], [-1.519, -4.28, -3.866], [0.0, -0.043, -3.178], [-3.038, -0.043, -3.178], [-3.038, -4.115, -2.462], [0.0, -4.115, -2.462], [-3.038, -6.005, -1.775], [0.0, -6.005, -1.775], [-4.557, -1.787, -1.445], [-1.519, -1.787, -1.445], [-3.038, -2.78, -1.156], [0.0, -2.78, -1.156], [-4.557, -5.652, -0.616], [-1.519, -5.652, -0.616], [-3.038, -3.248, 0.616], [0.0, -3.248, 0.616], [-4.557, -6.119, 1.156], [-1.519, -6.119, 1.156], [-4.557, -0.985, 1.445], [-1.519, -0.985, 1.445], [-4.557, -2.894, 1.775], [-1.519, -2.894, 1.775], [-4.557, -4.785, 2.462], [-1.519, -4.785, 2.462], [-3.038, -2.729, 3.178], [0.0, -2.729, 3.178], [-3.038, -4.619, 3.866], [0.0, -4.619, 3.866], [-4.557, -0.401, 4.196], [-1.519, -0.401, 4.196], [-3.038, -1.394, 4.484], [0.0, -1.394, 4.484], [-4.56, -4.243, 5.036], [-1.518, -4.297, 5.082], [-3.044, -1.902, 6.229], [0.009, -1.82, 6.292], [-4.567, -4.672, 6.786], [-1.512, -4.71, 6.868], [0.025, -5.668, 7.243], [-3.067, -5.634, 7.272], [-4.509, -1.454, 7.409], [-1.567, -1.478, 7.412], [-1.472, -3.389, 8.196], [-4.59, -3.435, 8.218], [-3.049, -1.326, 8.706], [0.021, -1.284, 8.79], [0.01, -3.12, 9.498], [-3.04, -2.996, 9.515], [-4.487, -5.895, 9.743], [-3.135, -4.753, 10.358], [0.152, -4.828, 10.368], [-1.479, -2.821, 10.78], [-4.581, -2.724, 10.885], [-3.031, -0.536, 11.492], [0.042, -0.461, 11.538], [-1.51, -4.701, 11.757], [-4.551, -4.486, 12.039], [-1.52, -1.431, 12.179], [-4.494, -1.411, 12.307], [-2.865, -3.068, 13.51], [-0.16, -3.072, 13.502], [-0.07, -5.45, 13.939], [-2.953, -5.455, 13.941], [-0.01, -1.017, 14.983], [-3.02, -1.089, 15.104], [-4.564, -3.865, 15.167], [-1.506, -3.964, 15.354], [-3.128, -5.58, 16.425], [0.097, -5.597, 16.433], [-1.427, -1.936, 16.888], [-4.647, -1.933, 16.854], [-3.056, -3.588, 17.989], [0.004, -3.662, 18.072], [-3.048, -0.324, 18.198], [0.005, -0.334, 18.284], [-4.537, -2.023, 19.367], [-1.542, -2.02, 19.379], [-1.587, -4.487, 19.848], [-4.509, -4.474, 19.873]]}, "structure_relaxed_in_r2scan": {"lattice_angstrom": [[-6.077, 0.0, 0.0], [1.519, -6.128, 0.0], [-1.595, -2.306, 37.05]], "species": ["Ti", "Ti", "Ti", "Ti", "Ni", "Ni", "Ni", "Ni", "Ti", "Ti", "O", "O", "Ti", "Ti", "O", "O", "O", "O", "O", "O", "Ga", "Ga", "Ga", "Ga", "O", "O", "O", "O", "Ga", "Ga", "O", "O", "Ga", "Ga", "O", "O", "O", "O", "Ga", "Ga", "O", "O", "Ga", "Ga", "O", "O", "O", "O", "Ga", "Ga", "O", "O", "Ga", "Ga", "O", "O", "O", "O", "Ga", "Ga", "O", "O", "Ga", "Ga", "O", "O", "O", "O", "Ga", "Ga", "O", "O", "Ga", "Ga", "O", "O", "O", "O", "Ga", "Ga", "O", "O", "Ga", "Ga", "O", "O", "O", "O", "Ga", "Ga", "Ga", "O", "O", "O", "O", "O", "O", "Ti", "Ti", "Ti", "Ti", "Ni", "Ni", "Ni", "Ni", "Ti", "Ti", "Ti", "Ti", "Ni", "Ni", "Ni", "Ni", "Ti", "Ti", "Ti", "Ti", "Ni", "Ni", "Ni", "Ni"], "cartesian_positions_angstrom": [[-1.449, -3.712, -16.061], [-4.535, -3.644, -16.183], [-1.461, -0.512, -15.736], [-4.501, -0.407, -15.983], [-3.165, -2.102, -14.71], [0.26, -2.125, -14.722], [0.102, -4.654, -14.436], [-3.113, -4.654, -14.495], [-4.561, -3.366, -12.768], [-1.525, -3.342, -12.904], [-0.026, -4.625, -12.53], [-3.016, -4.628, -12.58], [-1.512, -0.44, -12.547], [-4.504, -0.443, -12.639], [-3.016, -2.091, -11.921], [-0.033, -2.088, -11.928], [-1.519, -0.158, -10.597], [-4.553, -0.157, -10.629], [-1.524, -3.789, -10.084], [-4.56, -3.775, -10.178], [-3.032, -2.702, -10.13], [-0.015, -2.706, -10.139], [-1.528, -5.722, -9.573], [-4.545, -5.728, -9.58], [0.002, -1.494, -8.75], [-3.042, -1.49, -8.745], [-3.045, -5.493, -8.153], [0.004, -5.495, -8.149], [-4.559, -1.277, -7.41], [-1.519, -1.272, -7.411], [-1.52, -3.202, -7.123], [-4.558, -3.207, -7.139], [-0.001, -4.192, -6.813], [-3.039, -4.19, -6.812], [0.0, -0.902, -6.252], [-3.04, -0.898, -6.252], [-3.039, -4.629, -5.03], [0.0, -4.628, -5.03], [0.0, -1.377, -4.484], [-3.038, -1.377, -4.484], [-4.557, -2.371, -4.196], [-1.519, -2.371, -4.196], [-4.557, -4.28, -3.866], [-1.519, -4.28, -3.866], [0.0, -0.043, -3.178], [-3.038, -0.043, -3.178], [-3.038, -4.115, -2.462], [0.0, -4.115, -2.462], [-3.038, -6.005, -1.775], [0.0, -6.005, -1.775], [-4.557, -1.787, -1.445], [-1.519, -1.787, -1.445], [-3.038, -2.78, -1.156], [0.0, -2.78, -1.156], [-4.557, -5.652, -0.616], [-1.519, -5.652, -0.616], [-3.038, -3.248, 0.616], [0.0, -3.248, 0.616], [-4.557, -6.119, 1.156], [-1.519, -6.119, 1.156], [-4.557, -0.985, 1.445], [-1.519, -0.985, 1.445], [-4.557, -2.894, 1.775], [-1.519, -2.894, 1.775], [-4.557, -4.785, 2.462], [-1.519, -4.785, 2.462], [-3.038, -2.729, 3.178], [0.0, -2.729, 3.178], [-3.038, -4.619, 3.866], [0.0, -4.619, 3.866], [-4.557, -0.401, 4.196], [-1.519, -0.401, 4.196], [-3.038, -1.394, 4.484], [0.0, -1.394, 4.484], [-4.56, -4.274, 5.018], [-1.517, -4.314, 5.054], [-3.041, -1.933, 6.204], [0.01, -1.863, 6.257], [-4.566, -4.717, 6.787], [-1.511, -4.748, 6.861], [0.018, -5.727, 7.159], [-3.057, -5.694, 7.185], [-4.51, -1.517, 7.414], [-1.561, -1.537, 7.421], [-1.461, -3.429, 8.164], [-4.598, -3.464, 8.178], [-3.046, -1.382, 8.686], [0.023, -1.322, 8.756], [0.013, -3.181, 9.515], [-3.046, -3.028, 9.563], [-4.477, -5.981, 9.792], [-3.138, -4.812, 10.342], [0.154, -4.908, 10.355], [-1.474, -2.869, 10.75], [-4.592, -2.788, 10.851], [-3.077, -0.625, 11.448], [0.068, -0.546, 11.538], [-1.513, -4.806, 11.724], [-4.544, -4.561, 12.082], [-1.55, -1.417, 12.18], [-4.501, -1.521, 12.36], [-2.81, -3.031, 13.54], [-0.249, -3.016, 13.513], [-0.133, -5.378, 13.873], [-2.89, -5.402, 13.882], [-0.012, -0.864, 14.883], [-3.015, -0.993, 15.084], [-4.591, -3.683, 15.135], [-1.504, -3.878, 15.433], [-3.214, -5.415, 16.342], [0.162, -5.453, 16.375], [-1.361, -1.807, 16.835], [-4.71, -1.774, 16.817], [-3.093, -3.412, 17.894], [0.016, -3.538, 18.067], [-3.072, -0.1, 18.083], [0.016, -0.202, 18.277], [-4.421, -1.847, 19.341], [-1.682, -1.844, 19.31], [-1.68, -4.303, 19.782], [-4.443, -4.322, 19.82]]}}, {"contact_face": "(10-1)", "contact_strains_percent": [0.4, -4.8], "area_angstrom2": 37.2, "formula": "Ga32Ni16O55Ti20", "electron_barrier_eV": -0.1, "hole_barrier_eV": 4.29, "interface_energy_J_per_m2": -3.19, "rough_electron_barriers_at_the_semiconductors_upper_and_lower_faces_from_the_field_in_its_middle_eV": [-0.24, 0.03], "k_mesh": [4, 4, 1], "largest_force_eV_per_angstrom": 0.116, "relaxation_settled": true, "thickest_mixed_layer_angstrom": 0.5, "contact_atoms": 36, "contact_atoms_over_3.6_angstrom_from_the_semiconductors": 18, "structure_from_the_learned_potential": {"lattice_angstrom": [[-6.077, 0.0, 0.0], [1.519, -6.128, 0.0], [-1.667, -0.005, 37.292]], "species": ["Ti", "Ti", "Ni", "Ni", "Ni", "Ni", "Ti", "Ti", "O", "O", "Ti", "Ti", "O", "O", "O", "O", "Ga", "O", "Ga", "O", "Ga", "Ga", "O", "O", "O", "O", "Ga", "Ga", "O", "O", "Ga", "Ga", "O", "O", "O", "O", "Ga", "Ga", "O", "O", "Ga", "Ga", "O", "O", "O", "O", "Ga", "Ga", "O", "O", "Ga", "Ga", "O", "O", "O", "O", "Ga", "Ga", "O", "O", "Ga", "Ga", "O", "O", "O", "O", "Ga", "Ga", "O", "O", "Ga", "Ga", "O", "O", "O", "O", "Ga", "Ga", "O", "O", "Ga", "Ga", "O", "O", "O", "O", "Ga", "Ga", "Ga", "O", "O", "Ga", "O", "O", "O", "O", "Ti", "Ti", "O", "Ti", "Ti", "Ni", "Ni", "Ni", "Ni", "Ti", "Ti", "Ti", "Ti", "Ni", "Ni", "Ni", "Ni", "Ti", "Ti", "Ti", "Ti", "Ni", "Ni", "Ni", "Ni", "Ti", "Ti"], "cartesian_positions_angstrom": [[-2.074, -0.399, -15.431], [-4.23, -3.336, -15.415], [-0.102, -1.827, -14.722], [-2.323, -4.911, -14.595], [-2.405, -2.485, -14.079], [-4.646, -5.582, -14.233], [-0.317, -3.743, -13.259], [-4.381, -1.168, -12.954], [-1.553, -5.595, -12.845], [1.019, -4.926, -12.456], [-1.446, -0.68, -12.448], [-3.212, -4.481, -12.27], [0.069, -2.155, -11.957], [-3.01, -2.346, -11.881], [-3.079, -5.985, -10.853], [-1.553, -0.21, -10.584], [0.086, -2.768, -10.177], [-1.456, -3.823, -10.13], [-2.955, -2.728, -10.029], [-4.472, -3.816, -10.033], [-1.546, -5.72, -9.56], [-4.559, -5.749, -9.542], [0.057, -1.494, -8.843], [-3.073, -1.442, -8.777], [-3.03, -5.504, -8.191], [0.012, -5.512, -8.158], [-4.56, -1.296, -7.396], [-1.519, -1.263, -7.392], [-1.522, -3.204, -7.236], [-4.553, -3.217, -7.187], [-0.002, -4.185, -6.816], [-3.034, -4.195, -6.816], [0.002, -0.918, -6.282], [-3.041, -0.91, -6.27], [-3.035, -4.645, -5.06], [-0.005, -4.636, -5.059], [0.0, -1.377, -4.484], [-3.038, -1.377, -4.484], [-4.557, -2.371, -4.196], [-1.519, -2.371, -4.196], [-4.557, -4.28, -3.866], [-1.519, -4.28, -3.866], [0.0, -0.043, -3.178], [-3.038, -0.043, -3.178], [-3.038, -4.115, -2.462], [0.0, -4.115, -2.462], [-3.038, -6.005, -1.775], [0.0, -6.005, -1.775], [-4.557, -1.787, -1.445], [-1.519, -1.787, -1.445], [-3.038, -2.78, -1.156], [0.0, -2.78, -1.156], [-4.557, -5.652, -0.616], [-1.519, -5.652, -0.616], [-3.038, -3.248, 0.616], [0.0, -3.248, 0.616], [-4.557, -6.119, 1.156], [-1.519, -6.119, 1.156], [-4.557, -0.985, 1.445], [-1.519, -0.985, 1.445], [-4.557, -2.894, 1.775], [-1.519, -2.894, 1.775], [-4.557, -4.785, 2.462], [-1.519, -4.785, 2.462], [-3.038, -2.729, 3.178], [0.0, -2.729, 3.178], [-3.038, -4.619, 3.866], [0.0, -4.619, 3.866], [-4.557, -0.401, 4.196], [-1.519, -0.401, 4.196], [-3.038, -1.394, 4.484], [0.0, -1.394, 4.484], [-4.557, -4.273, 5.071], [-1.52, -4.26, 5.067], [-3.034, -1.863, 6.27], [-0.002, -1.854, 6.281], [-1.522, -4.701, 6.824], [-4.556, -4.712, 6.831], [-0.008, -5.688, 7.231], [-3.032, -5.702, 7.237], [-1.515, -1.495, 7.391], [-4.558, -1.516, 7.388], [-4.567, -3.378, 8.168], [-1.516, -3.386, 8.196], [-3.012, -1.345, 8.781], [-0.041, -1.275, 8.854], [-0.007, -3.122, 9.579], [-3.017, -3.16, 9.593], [-3.042, 0.012, 9.952], [-3.039, -5.057, 10.061], [-0.028, -5.022, 10.102], [1.489, -6.078, 10.124], [-4.554, -2.696, 10.682], [-1.484, -2.92, 10.882], [-2.994, -0.475, 11.752], [-0.001, -0.521, 11.899], [-1.439, -4.537, 12.3], [-4.584, -1.879, 12.441], [-3.028, -3.344, 12.867], [-1.631, -1.62, 12.83], [-4.226, -5.038, 13.203], [0.067, -3.363, 13.832], [-3.708, -0.287, 14.198], [-2.203, -3.96, 14.593], [0.079, -0.991, 14.588], [-0.263, -5.443, 15.239], [-4.09, -2.517, 15.315], [-1.142, -2.319, 16.058], [-3.471, -5.482, 16.102], [-3.034, -0.818, 16.881], [0.757, -3.904, 16.947], [-5.368, -1.44, 17.434], [-1.613, -4.452, 17.225], [0.328, -6.026, 18.203], [-3.461, -2.933, 18.179], [-0.59, -2.978, 18.979], [-2.728, -5.842, 18.974], [-2.412, -1.342, 19.818], [-4.683, -4.392, 19.786], [-4.791, -1.907, 20.141], [-0.913, -5.022, 20.419], [-0.518, -0.385, 21.098], [-2.861, -3.457, 21.129]]}, "structure_relaxed_in_r2scan": {"lattice_angstrom": [[-6.077, 0.0, 0.0], [1.519, -6.128, 0.0], [-1.643, -0.062, 37.319]], "species": ["Ti", "Ti", "Ni", "Ni", "Ni", "Ni", "Ti", "Ti", "O", "O", "Ti", "Ti", "O", "O", "O", "O", "Ga", "O", "Ga", "O", "Ga", "Ga", "O", "O", "O", "O", "Ga", "Ga", "O", "O", "Ga", "Ga", "O", "O", "O", "O", "Ga", "Ga", "O", "O", "Ga", "Ga", "O", "O", "O", "O", "Ga", "Ga", "O", "O", "Ga", "Ga", "O", "O", "O", "O", "Ga", "Ga", "O", "O", "Ga", "Ga", "O", "O", "O", "O", "Ga", "Ga", "O", "O", "Ga", "Ga", "O", "O", "O", "O", "Ga", "Ga", "O", "O", "Ga", "Ga", "O", "O", "O", "O", "Ga", "Ga", "Ga", "O", "O", "Ga", "O", "O", "O", "O", "Ti", "Ti", "O", "Ti", "Ti", "Ni", "Ni", "Ni", "Ni", "Ti", "Ti", "Ti", "Ti", "Ni", "Ni", "Ni", "Ni", "Ti", "Ti", "Ti", "Ti", "Ni", "Ni", "Ni", "Ni", "Ti", "Ti"], "cartesian_positions_angstrom": [[-2.106, -0.443, -15.464], [-4.174, -3.176, -15.497], [-0.105, -1.78, -14.83], [-2.265, -4.892, -14.516], [-2.409, -2.504, -13.914], [-4.607, -5.544, -14.23], [-0.202, -3.731, -13.484], [-4.346, -1.213, -13.038], [-1.613, -5.714, -12.782], [0.977, -4.878, -12.44], [-1.347, -0.636, -12.485], [-3.211, -4.508, -12.31], [0.078, -2.125, -11.974], [-3.089, -2.434, -11.862], [-3.1, -5.918, -10.756], [-1.549, -0.21, -10.567], [0.054, -2.736, -10.205], [-1.462, -3.801, -10.041], [-2.993, -2.76, -10.023], [-4.538, -3.79, -9.91], [-1.549, -5.718, -9.583], [-4.585, -5.723, -9.534], [0.04, -1.484, -8.808], [-3.074, -1.453, -8.763], [-3.029, -5.507, -8.13], [0.001, -5.514, -8.118], [-4.563, -1.278, -7.405], [-1.519, -1.258, -7.407], [-1.525, -3.189, -7.145], [-4.553, -3.195, -7.09], [-0.003, -4.179, -6.815], [-3.036, -4.192, -6.805], [-0.002, -0.911, -6.256], [-3.038, -0.907, -6.25], [-3.036, -4.635, -5.026], [-0.004, -4.626, -5.031], [0.0, -1.377, -4.484], [-3.038, -1.377, -4.484], [-4.557, -2.371, -4.196], [-1.519, -2.371, -4.196], [-4.557, -4.28, -3.866], [-1.519, -4.28, -3.866], [0.0, -0.043, -3.178], [-3.038, -0.043, -3.178], [-3.038, -4.115, -2.462], [0.0, -4.115, -2.462], [-3.038, -6.005, -1.775], [0.0, -6.005, -1.775], [-4.557, -1.787, -1.445], [-1.519, -1.787, -1.445], [-3.038, -2.78, -1.156], [0.0, -2.78, -1.156], [-4.557, -5.652, -0.616], [-1.519, -5.652, -0.616], [-3.038, -3.248, 0.616], [0.0, -3.248, 0.616], [-4.557, -6.119, 1.156], [-1.519, -6.119, 1.156], [-4.557, -0.985, 1.445], [-1.519, -0.985, 1.445], [-4.557, -2.894, 1.775], [-1.519, -2.894, 1.775], [-4.557, -4.785, 2.462], [-1.519, -4.785, 2.462], [-3.038, -2.729, 3.178], [0.0, -2.729, 3.178], [-3.038, -4.619, 3.866], [0.0, -4.619, 3.866], [-4.557, -0.401, 4.196], [-1.519, -0.401, 4.196], [-3.038, -1.394, 4.484], [0.0, -1.394, 4.484], [-4.557, -4.283, 5.041], [-1.52, -4.274, 5.036], [-3.036, -1.881, 6.243], [-0.0, -1.865, 6.256], [-1.522, -4.714, 6.816], [-4.558, -4.726, 6.826], [-0.007, -5.715, 7.14], [-3.034, -5.726, 7.144], [-1.516, -1.522, 7.398], [-4.556, -1.536, 7.398], [-4.57, -3.389, 8.127], [-1.515, -3.397, 8.147], [-3.013, -1.349, 8.75], [-0.035, -1.292, 8.82], [0.008, -3.152, 9.583], [-3.008, -3.178, 9.62], [-3.042, -0.009, 9.963], [-3.05, -5.095, 9.98], [-0.009, -5.06, 10.018], [1.496, -6.122, 10.146], [-4.546, -2.691, 10.647], [-1.477, -2.964, 10.815], [-2.96, -0.496, 11.732], [-0.015, -0.531, 11.922], [-1.38, -4.564, 12.352], [-4.594, -1.934, 12.486], [-3.004, -3.365, 12.814], [-1.662, -1.675, 12.9], [-4.171, -5.022, 13.226], [0.108, -3.384, 13.874], [-3.676, -0.279, 14.164], [-2.204, -3.934, 14.591], [0.089, -0.989, 14.598], [-0.264, -5.422, 15.284], [-4.115, -2.498, 15.383], [-1.164, -2.262, 16.078], [-3.489, -5.46, 16.105], [-3.054, -0.767, 16.87], [0.736, -3.892, 16.982], [-5.389, -1.403, 17.432], [-1.649, -4.397, 17.197], [0.3, -6.04, 18.226], [-3.461, -2.857, 18.176], [-0.629, -2.972, 18.986], [-2.703, -5.79, 18.969], [-2.384, -1.347, 19.878], [-4.721, -4.349, 19.663], [-4.81, -1.847, 20.042], [-0.925, -5.002, 20.502], [-0.481, -0.263, 21.079], [-2.912, -3.53, 21.096]]}}, {"contact_face": "(011)", "contact_strains_percent": [4.6, -0.3], "area_angstrom2": 37.2, "formula": "Ga32Ni16O54Ti20", "electron_barrier_eV": 0.02, "hole_barrier_eV": 4.16, "interface_energy_J_per_m2": -2.79, "rough_electron_barriers_at_the_semiconductors_upper_and_lower_faces_from_the_field_in_its_middle_eV": [-0.23, 0.27], "k_mesh": [4, 4, 1], "largest_force_eV_per_angstrom": 0.079, "relaxation_settled": true, "thickest_mixed_layer_angstrom": 0.0, "contact_atoms": 36, "contact_atoms_over_3.6_angstrom_from_the_semiconductors": 18, "structure_from_the_learned_potential": {"lattice_angstrom": [[-6.077, 0.0, 0.0], [1.519, -6.128, 0.0], [-0.339, -1.217, 37.637]], "species": ["Ti", "Ti", "Ti", "Ti", "Ni", "Ni", "Ni", "Ni", "Ti", "Ti", "O", "Ti", "Ti", "O", "O", "O", "O", "Ga", "Ga", "O", "O", "Ga", "Ga", "O", "O", "O", "O", "Ga", "Ga", "O", "O", "Ga", "Ga", "O", "O", "O", "O", "Ga", "Ga", "O", "O", "Ga", "Ga", "O", "O", "O", "O", "Ga", "Ga", "O", "O", "Ga", "Ga", "O", "O", "O", "O", "Ga", "Ga", "O", "O", "Ga", "Ga", "O", "O", "O", "O", "Ga", "Ga", "O", "O", "Ga", "Ga", "O", "O", "O", "O", "Ga", "Ga", "O", "O", "Ga", "Ga", "O", "O", "O", "O", "Ga", "Ga", "O", "O", "Ga", "Ga", "O", "O", "O", "O", "Ti", "O", "Ti", "Ti", "Ti", "Ni", "Ni", "Ni", "Ni", "Ti", "Ti", "Ti", "Ti", "Ni", "Ni", "Ni", "Ni", "Ti", "Ti", "Ti", "Ti", "Ni", "Ni", "Ni", "Ni"], "cartesian_positions_angstrom": [[0.019, -6.016, -15.909], [-3.017, -6.064, -15.865], [-1.496, -3.235, -15.872], [-4.539, -3.194, -15.788], [-2.946, -1.594, -14.68], [-0.042, -1.498, -14.674], [-1.495, -5.42, -14.077], [-4.553, -5.257, -13.916], [-0.019, -3.492, -13.247], [-3.006, -3.497, -13.209], [-1.504, -4.381, -12.487], [-1.473, -0.747, -12.473], [-4.582, -0.744, -12.469], [0.024, -2.085, -11.805], [-3.066, -2.096, -11.796], [-3.041, -6.085, -10.748], [0.002, -6.107, -10.737], [-0.001, -2.811, -10.06], [-3.04, -2.808, -10.057], [-4.56, -3.836, -10.034], [-1.52, -3.802, -9.868], [-1.52, -5.712, -9.547], [-4.559, -5.722, -9.538], [0.006, -1.454, -8.829], [-3.046, -1.447, -8.828], [-3.044, -5.509, -8.165], [0.004, -5.513, -8.161], [-4.558, -1.272, -7.398], [-1.52, -1.273, -7.393], [-4.558, -3.203, -7.202], [-1.52, -3.193, -7.154], [-0.0, -4.187, -6.809], [-3.039, -4.188, -6.809], [0.002, -0.911, -6.274], [-3.041, -0.907, -6.274], [-3.041, -4.644, -5.053], [0.002, -4.645, -5.053], [0.0, -1.377, -4.484], [-3.038, -1.377, -4.484], [-4.557, -2.371, -4.196], [-1.519, -2.371, -4.196], [-4.557, -4.28, -3.866], [-1.519, -4.28, -3.866], [0.0, -0.043, -3.178], [-3.038, -0.043, -3.178], [-3.038, -4.115, -2.462], [0.0, -4.115, -2.462], [-3.038, -6.005, -1.775], [0.0, -6.005, -1.775], [-4.557, -1.787, -1.445], [-1.519, -1.787, -1.445], [-3.038, -2.78, -1.156], [0.0, -2.78, -1.156], [-4.557, -5.652, -0.616], [-1.519, -5.652, -0.616], [-3.038, -3.248, 0.616], [0.0, -3.248, 0.616], [-4.557, -6.119, 1.156], [-1.519, -6.119, 1.156], [-4.557, -0.985, 1.445], [-1.519, -0.985, 1.445], [-4.557, -2.894, 1.775], [-1.519, -2.894, 1.775], [-4.557, -4.785, 2.462], [-1.519, -4.785, 2.462], [-3.038, -2.729, 3.178], [0.0, -2.729, 3.178], [-3.038, -4.619, 3.866], [0.0, -4.619, 3.866], [-4.557, -0.401, 4.196], [-1.519, -0.401, 4.196], [-3.038, -1.394, 4.484], [0.0, -1.394, 4.484], [-4.555, -4.252, 5.05], [-1.52, -4.253, 5.06], [-3.038, -1.853, 6.28], [-0.004, -1.847, 6.285], [-4.554, -4.716, 6.798], [-1.518, -4.715, 6.812], [0.004, -5.688, 7.18], [-3.037, -5.692, 7.208], [-4.559, -1.49, 7.405], [-1.521, -1.475, 7.408], [-4.569, -3.391, 8.137], [-1.526, -3.394, 8.177], [-3.021, -1.31, 8.819], [-0.024, -1.32, 8.854], [-3.018, -3.206, 9.479], [0.022, -3.2, 9.533], [-0.108, -5.105, 9.976], [-3.132, -5.097, 10.051], [-3.147, -0.022, 10.121], [-0.11, 0.01, 10.127], [-4.475, -2.73, 10.645], [-1.505, -2.833, 10.822], [-3.254, -0.625, 11.914], [-0.301, -0.577, 11.916], [-3.706, -2.758, 12.457], [0.638, -4.075, 12.517], [-0.6, -2.601, 12.515], [-0.352, -5.734, 13.037], [-4.826, -0.084, 13.061], [-2.125, -4.208, 13.947], [-4.657, -4.333, 14.254], [-1.96, -1.801, 14.531], [-4.79, -1.85, 14.572], [-3.361, -0.065, 15.727], [-0.341, -0.162, 15.712], [-0.352, -3.415, 15.79], [-3.352, -3.414, 15.998], [-1.827, -1.728, 17.063], [-4.91, -1.741, 17.06], [-3.373, -5.415, 17.576], [-0.306, -5.378, 17.52], [-1.829, -3.715, 18.662], [-4.882, -3.686, 18.678], [-3.362, -0.869, 18.911], [-0.328, -0.892, 18.9], [-0.272, -5.311, 20.023], [-3.408, -5.324, 20.06], [-3.348, -2.82, 20.482], [-0.321, -2.83, 20.49]]}, "structure_relaxed_in_r2scan": {"lattice_angstrom": [[-6.077, 0.0, 0.0], [1.519, -6.128, 0.0], [-0.386, -1.267, 37.598]], "species": ["Ti", "Ti", "Ti", "Ti", "Ni", "Ni", "Ni", "Ni", "Ti", "Ti", "O", "Ti", "Ti", "O", "O", "O", "O", "Ga", "Ga", "O", "O", "Ga", "Ga", "O", "O", "O", "O", "Ga", "Ga", "O", "O", "Ga", "Ga", "O", "O", "O", "O", "Ga", "Ga", "O", "O", "Ga", "Ga", "O", "O", "O", "O", "Ga", "Ga", "O", "O", "Ga", "Ga", "O", "O", "O", "O", "Ga", "Ga", "O", "O", "Ga", "Ga", "O", "O", "O", "O", "Ga", "Ga", "O", "O", "Ga", "Ga", "O", "O", "O", "O", "Ga", "Ga", "O", "O", "Ga", "Ga", "O", "O", "O", "O", "Ga", "Ga", "O", "O", "Ga", "Ga", "O", "O", "O", "O", "Ti", "O", "Ti", "Ti", "Ti", "Ni", "Ni", "Ni", "Ni", "Ti", "Ti", "Ti", "Ti", "Ni", "Ni", "Ni", "Ni", "Ti", "Ti", "Ti", "Ti", "Ni", "Ni", "Ni", "Ni"], "cartesian_positions_angstrom": [[0.046, -5.998, -15.923], [-3.016, -6.082, -15.84], [-1.486, -3.272, -15.869], [-4.53, -3.179, -15.714], [-2.853, -1.588, -14.648], [-0.078, -1.492, -14.642], [-1.454, -5.404, -14.07], [-4.589, -5.23, -13.917], [-0.021, -3.47, -13.194], [-3.02, -3.503, -13.17], [-1.517, -4.35, -12.457], [-1.457, -0.718, -12.522], [-4.584, -0.716, -12.54], [0.031, -2.077, -11.774], [-3.093, -2.084, -11.782], [-3.046, -6.101, -10.72], [-0.0, -6.127, -10.702], [-0.007, -2.804, -10.05], [-3.044, -2.794, -10.06], [-4.563, -3.818, -9.934], [-1.527, -3.789, -9.812], [-1.526, -5.718, -9.586], [-4.558, -5.726, -9.575], [0.002, -1.46, -8.782], [-3.047, -1.455, -8.784], [-3.044, -5.513, -8.132], [0.0, -5.515, -8.129], [-4.559, -1.257, -7.405], [-1.522, -1.258, -7.404], [-4.559, -3.187, -7.11], [-1.52, -3.178, -7.071], [-0.002, -4.188, -6.813], [-3.039, -4.187, -6.814], [-0.0, -0.899, -6.247], [-3.041, -0.896, -6.247], [-3.04, -4.631, -5.027], [0.001, -4.632, -5.026], [0.0, -1.377, -4.484], [-3.038, -1.377, -4.484], [-4.557, -2.371, -4.196], [-1.519, -2.371, -4.196], [-4.557, -4.28, -3.866], [-1.519, -4.28, -3.866], [0.0, -0.043, -3.178], [-3.038, -0.043, -3.178], [-3.038, -4.115, -2.462], [0.0, -4.115, -2.462], [-3.038, -6.005, -1.775], [0.0, -6.005, -1.775], [-4.557, -1.787, -1.445], [-1.519, -1.787, -1.445], [-3.038, -2.78, -1.156], [0.0, -2.78, -1.156], [-4.557, -5.652, -0.616], [-1.519, -5.652, -0.616], [-3.038, -3.248, 0.616], [0.0, -3.248, 0.616], [-4.557, -6.119, 1.156], [-1.519, -6.119, 1.156], [-4.557, -0.985, 1.445], [-1.519, -0.985, 1.445], [-4.557, -2.894, 1.775], [-1.519, -2.894, 1.775], [-4.557, -4.785, 2.462], [-1.519, -4.785, 2.462], [-3.038, -2.729, 3.178], [0.0, -2.729, 3.178], [-3.038, -4.619, 3.866], [0.0, -4.619, 3.866], [-4.557, -0.401, 4.196], [-1.519, -0.401, 4.196], [-3.038, -1.394, 4.484], [0.0, -1.394, 4.484], [-4.553, -4.267, 5.024], [-1.517, -4.268, 5.031], [-3.027, -1.865, 6.253], [0.009, -1.859, 6.258], [-4.543, -4.722, 6.801], [-1.506, -4.726, 6.809], [0.016, -5.714, 7.095], [-3.025, -5.716, 7.119], [-4.543, -1.513, 7.415], [-1.504, -1.499, 7.413], [-4.552, -3.395, 8.105], [-1.511, -3.398, 8.13], [-2.999, -1.313, 8.781], [0.011, -1.324, 8.819], [-2.948, -3.213, 9.511], [0.076, -3.205, 9.572], [-0.077, -5.125, 9.897], [-3.106, -5.123, 9.953], [-3.118, -0.026, 10.106], [-0.084, -0.004, 10.127], [-4.416, -2.767, 10.62], [-1.44, -2.832, 10.75], [-3.272, -0.625, 11.874], [-0.305, -0.579, 11.892], [-3.754, -2.744, 12.501], [0.538, -4.06, 12.48], [-0.674, -2.597, 12.589], [-0.389, -5.734, 13.013], [-4.841, -0.079, 13.084], [-2.198, -4.206, 13.949], [-4.737, -4.322, 14.232], [-2.091, -1.762, 14.503], [-4.761, -1.828, 14.566], [-3.38, -0.005, 15.731], [-0.387, -0.163, 15.663], [-0.414, -3.362, 15.789], [-3.407, -3.423, 16.001], [-1.909, -1.726, 17.046], [-4.912, -1.74, 17.051], [-3.459, -5.414, 17.572], [-0.29, -5.357, 17.504], [-1.871, -3.748, 18.63], [-4.918, -3.659, 18.679], [-3.396, -0.861, 18.92], [-0.367, -0.937, 18.876], [-0.247, -5.339, 19.997], [-3.498, -5.356, 20.046], [-3.365, -2.841, 20.475], [-0.38, -2.863, 20.479]]}}], "notes_on_the_results": {"notes": ["in cells 1, 2 and 3 one or more of the contact's atoms have at least four O neighbours, as in their oxide, which the mixed layer's thickness can miss; the barrier is that of this reacted interface", "in cells 1, 2, 3 and 4 the two interfaces together hold much more O than the semiconductor's formula gives, as the search could add and remove atoms; a real contact with less O to draw on could have another barrier", "at electron barriers under 0.31 eV the Fermi level is inside r²SCAN's own conduction band, whose electrons may hold the barrier up", "in 1 of its 4 cells the two crystals have mixed, so the interface isn't abrupt: the barrier there is that of the mixed layer found, and not of the contact's own crystal and face, and the interface energy includes the heat of that reaction, as far as this thin cell and short search let it go", "the search could add or remove atoms at the chemical potentials given, as if from a reservoir, and the interface energy includes what that gained; had the two crystals been their only source, with pure elements left over, the same cells would give −0.29 J/m², or less if those elements reacted in turn", "the valence edge is the highest level on the k-mesh, without spin–orbit coupling, so the gap and the hole barrier may be a little over this method's converged values"]}, "run_times": ["structure search with the learned potential PET-MAD, 8 runs (121 to 189 atoms): 485 to 868 s each on 16 vCPUs (AMD EPYC, Intel Xeon).", "r²SCAN relaxation, 4 runs (121 to 124 atoms): 136 to 241 s each on 16 vCPUs (AMD EPYC, Intel Xeon).", "r²SCAN single point (124 atoms): 369 s on 16 vCPUs (AMD EPYC).", "r²SCAN single point, 3 runs (121 to 123 atoms): 118 to 274 s each on 16 vCPUs (AMD EPYC, Intel Xeon)."]}